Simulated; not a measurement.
{"formula": "Hf4Rh7Ge6", "space_group": "Im-3m", "property": "relaxed structure and formation energy", "method": {"name": "r²SCAN", "program": "dft", "known_error": "On alloys and other crystals with few anions or none in our tests, it missed measured formation enthalpies by 0.05 eV per atom and volumes by 1.5% on average. Its competing phases and elements may have used any of our builds. Put on one zero, their energies agreed within 0.13 meV per atom in nine of ten, but about one magnetic run in fifty ended in another state."}, "notes": ["A learned potential took the relaxation's first steps, and DFT finished it. No distortion of lower symmetry was looked for, except any that an order of spins or orbitals brings, so the crystal may be unstable against one.", "The values with spin–orbit coupling rest on a further run, with no atom moved. All the others leave it out.", "The hull is built from a list of measured and predicted phases of these elements, in the same method. Most of those were relaxed by a learned potential and then loosely by DFT, which in a few left the potential's cell as it was.", "In our tests the cohesive energies of 22 transition metals missed by 0.4 eV per atom on average, and a compound carries its elements' errors in proportion.", "The states at the Fermi level are averaged over about 0.1 eV.", "A label such as Rh1 counts that element's sites, in the structure's order.", "The formation energy is relative to hcp Hf, fcc Rh and diamond Ge.", "Our list of phases has no other structure of this formula, so none was compared."], "values": {"formation_energy_eV_per_atom": -0.866, "energy_above_hull_meV_per_atom": 0, "cohesive_energy_eV_per_atom": 5.97, "band_gap_eV": 0.0, "states_at_fermi_level_per_eV_per_atom": 0.3, "unenhanced_sommerfeld_coefficient_mJ_per_K2_per_mol_of_atoms": 0.7, "density_g_per_cm3": 11.61, "volume_Å3_per_atom": 15.73, "magnetic_order": "none", "formation_energy_with_spin_orbit_eV_per_atom": -0.865, "band_gap_with_spin_orbit_eV": 0.0, "states_at_fermi_level_with_spin_orbit_per_eV_per_atom": 0.29, "dimensions_of_bonding": 3, "is_polar": false, "nearest_neighbours_Å": {"Rh–Ge": 2.53, "Hf–Rh": 2.87}, "neighbours": {"Hf": "6 Rh at 2.87 Å and 6 Ge at 2.92 Å [distorted cuboctahedron]", "Rh1": "6 Ge at 2.55 Å [octahedron]", "Rh2": "4 Ge at 2.53 Å, 4 Rh at 2.87 Å and 4 Hf at 2.87 Å [cuboctahedron]", "Ge": "5 Rh (4 at 2.53 and 1 at 2.55 Å) and 4 Hf at 2.92 Å"}, "shortest_distances_of_other_pairs_Å": {"Ge–Ge": 3.02}, "lowest_mixture_of_other_formulas": [{"formula": "HfRhGe", "space_group": "Pnma", "share_of_atoms": 0.529, "formation_energy_eV_per_atom": -0.935, "structure_is_from": "the Materials Project"}, {"formula": "HfRh3Ge2", "space_group": "P6_3/mmc", "share_of_atoms": 0.353, "formation_energy_eV_per_atom": -0.786, "structure_is_from": "Alexandria"}, {"formula": "RhGe", "space_group": "Pnma", "share_of_atoms": 0.118, "formation_energy_eV_per_atom": -0.558, "structure_is_from": "the Materials Project"}], "energy_above_that_mixture_meV_per_atom": -29}, "structure": {"cell": {"a": 8.117}, "sites": [["Hf", "8c", 0.25, 0.25, 0.25], ["Rh", "2a", 0, 0, 0], ["Rh", "12d", 0.25, 0, 0.5], ["Ge", "12e", 0.3142, 0, 0]], "relaxed_in": "r²SCAN", "before_relaxation": {"source": "a calculated one from the Alexandria database", "space_group": "Im-3m", "cell": {"a": 8.172}, "sites": [["Hf", "8c", 0.25, 0.25, 0.25], ["Rh", "2a", 0, 0, 0], ["Rh", "12d", 0.25, 0, 0.5], ["Ge", "12e", 0.3129, 0, 0]]}}, "notes_on_the_results": {"notes": ["The relaxed crystal is itself among the listed phases, one built by analogy with a form of Hf₄Co₇Ge₆.", "No lower state came from starting with parallel spins."]}, "run_times": {"relaxation_and_ground_state": ["The learned potential PET-MAD, first guess at the structure, which DFT may not use (17 atoms): 13 s on 4 vCPUs (AMD EPYC).", "r²SCAN single point, 5 runs (17 atoms): from 9 s (5×5×5 k-mesh, light settings) to 18 s (5×5×5 k-mesh, spin-polarised, light settings) on 4 vCPUs (AMD EPYC), summing to 74 s.", "r²SCAN relaxation (17 atoms, 6×6×6 k-mesh, 4 steps): 8 s on 16 vCPUs (Intel Xeon).", "r²SCAN single point with band energies (17 atoms, 6×6×6 k-mesh, bands at 50 k-points): 9 s on 16 vCPUs (AMD EPYC).", "r²SCAN single point with density of states (17 atoms, 4×4×4 k-mesh, 8×8×8 k-mesh for the density of states): 17 s on 4 vCPUs (AMD EPYC).", "r²SCAN+SOC single point with density of states (17 atoms, 4×4×4 k-mesh, 8×8×8 k-mesh for the density of states): 16 s on 16 vCPUs (AMD EPYC).", "Together these used 16 vCPU-minutes."]}}